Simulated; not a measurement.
{"material": "amorphous Ge₅₀Sb₂₀Te₃₀", "nominal_atomic_percent": {"Ge": 50.0, "Sb": 20.0, "Te": 30.0}, "how_its_cells_were_made": "A learned potential (a NEP) cooled 6 melts of about 100 atoms (starting temperature 1200 K) at 0.7 K/ps, under 0.3 GPa, and another, PET-MAD, annealed them. VASP, in r²SCAN+rVV10 without spin, then relaxed each glass's atoms and volume at 0 K. The melts were cooled under a load, which was chosen to bring six trial glasses near their measured densities. So fast a quench leaves more disorder than a real glass has, and the composition may really crystallise or unmix.", "cell": "Number 4 of 6. One cell's values scatter about the glass's.", "atoms_in_the_cell": {"Ge": 50, "Sb": 20, "Te": 30}, "structure": {"method": "A learned potential's quench, last relaxed in r²SCAN+rVV10 by our DFT code.", "cubic_cell_side_angstrom": 14.319, "positions_angstrom": {"Ge": [[5.13, 2.71, 6.95], [11.66, 5.32, 3.22], [10.3, 1.7, 7.29], [6.88, 13.39, 8.05], [11.76, 4.98, 13.43], [0.26, 13.19, 4.87], [10.62, 7.1, 13.83], [2.26, 11.76, 2.59], [11.33, 3.73, 1.2], [7.08, 0.81, 9.77], [3.43, 4.92, 12.36], [11.85, 12.87, 9.25], [12.97, 0.7, 10.0], [8.89, 3.58, 1.47], [2.7, 10.13, 5.88], [7.57, 4.49, 12.27], [14.0, 8.08, 13.96], [7.75, 14.26, 12.02], [5.66, 9.33, 3.25], [10.74, 7.39, 1.97], [8.04, 9.72, 3.75], [6.52, 7.99, 9.69], [3.53, 6.46, 7.96], [5.45, 4.42, 10.98], [6.26, 0.95, 13.69], [5.02, 2.03, 10.45], [8.37, 6.77, 12.8], [1.85, 4.72, 8.48], [11.76, 4.33, 11.07], [9.4, 9.86, 7.86], [9.46, 3.35, 11.07], [7.02, 3.2, 14.26], [4.88, 8.84, 11.28], [8.61, 2.54, 8.93], [4.49, 7.23, 3.8], [8.81, 12.16, 7.01], [5.7, 5.8, 8.94], [12.18, 1.71, 4.12], [11.25, 7.4, 5.37], [13.83, 4.77, 7.33], [4.17, 0.91, 12.46], [5.37, 9.93, 0.89], [12.01, 1.41, 1.7], [3.08, 7.63, 5.8], [12.18, 13.74, 5.01], [5.18, 11.77, 8.83], [10.82, 13.62, 7.07], [5.2, 11.33, 11.3], [3.2, 11.01, 0.37], [4.29, 5.99, 0.13]], "Sb": [[11.28, 11.95, 3.1], [7.69, 11.59, 12.35], [5.96, 7.9, 13.58], [12.62, 6.28, 9.37], [13.76, 11.42, 10.52], [9.55, 9.77, 1.61], [10.13, 13.88, 1.26], [13.53, 11.75, 1.08], [0.52, 10.56, 4.36], [6.07, 5.05, 3.92], [3.11, 12.64, 12.45], [1.73, 0.17, 2.98], [4.96, 3.82, 1.53], [2.65, 8.22, 9.82], [2.58, 11.69, 8.1], [10.25, 3.34, 5.03], [7.28, 4.31, 7.39], [7.26, 11.84, 0.88], [1.36, 5.83, 10.9], [0.1, 5.36, 3.15]], "Te": [[6.03, 0.45, 5.99], [0.25, 2.77, 4.41], [2.54, 2.69, 13.49], [12.9, 2.08, 7.77], [13.4, 8.82, 2.03], [8.98, 7.87, 10.51], [12.07, 8.7, 12.33], [14.29, 0.42, 0.73], [6.09, 9.56, 7.65], [9.98, 11.37, 10.16], [10.62, 5.7, 7.44], [3.07, 2.25, 8.68], [13.57, 2.54, 11.71], [1.67, 9.52, 13.04], [10.06, 1.11, 12.31], [8.24, 6.14, 1.91], [2.77, 7.31, 1.81], [2.19, 13.97, 6.42], [11.43, 12.28, 13.59], [14.28, 5.4, 14.12], [0.51, 6.98, 5.6], [0.98, 13.82, 10.23], [14.13, 9.6, 8.35], [5.59, 14.06, 1.57], [11.85, 9.91, 6.55], [3.71, 3.78, 5.08], [4.41, 11.45, 4.25], [8.59, 7.92, 5.54], [8.21, 2.05, 3.48], [8.22, 12.27, 4.45]]}}, "density": {"method": "The volume that VASP's r²SCAN+rVV10 gave after the learned potential's quench.", "known_error": "It was about 4% under the measured density in 32 chalcogenide glasses and films.", "g_per_cm3": 5.6}, "thermal_conductivity": {"method": "Calculated by the harmonic theory of Allen and Feldman, in r²SCAN+rVV10 without spin, by our plane-wave PAW DFT code. That relaxed the cell's atoms again at its volume, to 0.003 eV/Å, and found its force constants by perturbation theory, at 300 eV and Γ. They were interpolated to 4×4×4 wavevectors. The long-ranged forces of the Born charges are left out in this cell, where the filled and empty levels at that k-point, which may be a defect's, lie within 0.5 eV, and the levels there are smeared by 0.05 eV. A mode's diffusivity sums its couplings to the others by the heat flux, and we gave that sum's delta function a Gaussian's standard deviation of 0.38 meV, which is four spacings of the lower half of the modes. The modes have Bose–Einstein statistics, and the structure is frozen at every temperature. Anharmonicity, the long free paths of sound waves, any electrons' heat and a film's interfaces are left out.", "known_error": "It usually reads low, and it failed its check on changes. For about 35 chalcogenide glasses and films at room temperature, it gave a median of about 0.75 of the measured value, and 0.6 to 1.15 for eight in ten. Most bulk selenides read about 0.7, as did Ge₂Sb₂Te₅, the best-measured film, while one laboratory's films and two Te-rich glasses mostly read high. It followed the changes among bulk Ge–Ga–Se glasses, but among like tellurides it did worse than assuming none. Other temperatures are unchecked, and many such glasses soften or crystallise below 600 K.", "at_300_k_w_per_m_k": 0.182, "along_x_y_and_z_at_300_k_w_per_m_k": [0.175, 0.19, 0.18], "by_temperature_w_per_m_k": {"100 K": 0.165, "150 K": 0.175, "200 K": 0.179, "250 K": 0.181, "300 K": 0.182, "400 K": 0.183, "500 K": 0.184, "600 K": 0.184}}, "run_times": ["r²SCAN+rVV10 relaxation, perturbation theory and Allen–Feldman sums in our DFT code (100 atoms): 913 s on 16 vCPUs (AMD EPYC)."]}